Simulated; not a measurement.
{"formula": "Li3Ca2US6", "space_group": "C2/m", "property": "magnetic ground state among collinear orders", "method": {"name": "r²SCAN", "program": "dft", "known_error": "On compounds of Ce, Yb and the actinides in our tests, it told rightly whether a magnet has a net moment or is an antiferromagnet in 29 of 41, and gave moments to 30 of 43 that have no magnetic order. Its competing phases and elements may have used any of our builds. Put on one zero, their energies agreed within 0.13 meV per atom in nine of ten, but about one magnetic run in fifty ended in another state."}, "notes": ["The moments are spins alone, and a site's is that within a sphere whose radius is about 0.4 of its atom's shortest bond.", "A label such as S1 counts that element's sites, in the structure's order.", "The values with spin–orbit coupling rest on a further run, with no atom moved and the spins started along c. All the others leave it out. A small change in an actinide's spin doesn't show that the coupling matters little.", "A partly filled 5f shell has several states in r²SCAN, and a calculation can end in one that is up to 0.1 eV per atom above the lowest, with another gap and another ranking of the magnetic orders.", "The moments on uranium are the spins alone, without the orbital moment, which opposes the spin and is usually as large or larger. The real moments on uranium, and their order, may be quite different, or they may vanish.", "r²SCAN puts the filled 5f levels of uranium too high and the empty ones too low, so the real gap may be much wider than r²SCAN's.", "With spin–orbit coupling a gap in r²SCAN is usually too narrow, so it needn't be nearer the real one than the gap without."], "caution": "Some of these results are doubtful; see the notes after them.", "values": {"magnetic_order": "antiferromagnetic", "kind_of_order_is_decided_in_this_method": true, "net_moment_μB_per_formula_unit": 0.0, "site_moments_μB": {"U": [1.2, -1.2], "S1": [0.04, -0.04], "S2": [0.04, -0.04]}, "with_spin_orbit": {"sizes_of_spin_moments_μB": {"U": 1.09}}, "without_it_on_the_same_k_points": {"sizes_of_spin_moments_μB": {"U": 1.2}}, "list_of_orders": [{"order": "the ground state's order (spins opposed in all of the U–U pairs at 6.54 Å, none at 6.81 Å and none at 6.86 Å)", "energy_meV_per_magnetic_atom": -1.2}, {"order": "spins opposed in none of the U–U pairs at 6.54 Å, all at 6.81 Å and half at 6.86 Å", "energy_meV_per_magnetic_atom": -0.8}, {"order": "spins opposed in all of the U–U pairs at 6.54 Å, none at 6.81 Å and all at 6.86 Å", "energy_meV_per_magnetic_atom": -0.4}, {"order": "spins opposed in none of the U–U pairs at 6.54 Å, none at 6.81 Å and all at 6.86 Å", "energy_meV_per_magnetic_atom": -0.3}, {"order": "parallel spins", "energy_meV_per_magnetic_atom": 0}]}, "structure": {"cell": {"a": 6.814, "b": 11.907, "c": 6.536, "beta": 109.8}, "sites": [["Li", "2a", 0, 0, 0], ["Li", "4g", 0, 0.3507, 0], ["Ca", "4h", 0, 0.1683, 0.5], ["U", "2d", 0, 0.5, 0.5], ["S", "4i", 0.2636, 0, 0.7444], ["S", "8j", 0.2367, 0.3444, 0.7511]], "relaxed_in": "r²SCAN", "starting_structure": "a calculated one from the Alexandria database"}, "ground_state": {"method": "r²SCAN", "program": "dft", "energy_above_hull_meV_per_atom": 0}, "notes_on_the_results": {"notes": ["By their coarse meshes of k-points, the list's energies can be several meV off.", "Spins are opposed in all of the U–U pairs at 6.54 Å and in none at 6.81 Å. The spins form alternating (001) layers, 6.1 Å apart. With its spins parallel, the net moment is 1.00 μB per formula unit, which counts the spin outside the spheres too.", "This is the lowest state found from seven collinear starts. The list's distances and energies, per U, are from rougher runs with fewer k-points, on the structure relaxed from parallel spins. With the full k-points, and relaxed only where that promised a gain, this state lies 1.2 meV per U below parallel spins. Relaxing this order promised next to no gain, so its structure is the one to which the parallel start relaxed. The list leaves out further states, from +0.1 up."]}}